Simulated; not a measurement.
{"formula": "Mg4TeSe2S", "space_group": "P-4m2", "property": "band gap", "method": {"name": "HSE06, without phonons or spin–orbit coupling, but for the values that name the coupling", "program": "dft", "known_error": "In our tests on 150 semiconductors to which it gave 1 to 4 eV, HSE06 missed the measured gap by 0.3 eV on average, and was up to about 1 eV too narrow in ionic ones."}, "notes": ["The change that spin–orbit coupling makes to the gap is from HSE06 made self-consistent with it.", "In our tests on 16 gaps under 4 eV, HSE06 with the coupling was 0.2 eV narrower than measured on average, and it can be 1 eV narrower in an ionic crystal."], "structure": {"cell": {"a": 4.259, "c": 11.794}, "sites": [["Mg", "2g", 0, 0.5, 0.1467], ["Mg", "2g", 0, 0.5, 0.6077], ["Te", "1a", 0, 0, 0], ["Se", "2f", 0.5, 0.5, 0.2702], ["S", "1d", 0, 0, 0.5]], "relaxed_in": "r²SCAN+rVV10", "starting_structure": "a calculated one, made by putting other elements into a structure from the Materials Project or the Crystallography Open Database and relaxing it with the learned potential PET-OMat"}, "values": {"band_gap_eV": 2.86, "gap_type": "indirect", "valence_top_at": "X", "conduction_bottom_at": "Γ", "least_direct_gap_eV": 3.05, "least_direct_gap_at": "Γ", "band_gap_with_spin_orbit_eV": 2.79, "gap_type_with_spin_orbit": "direct, or nearly so", "least_direct_gap_with_spin_orbit_eV": 2.79}, "ground_state": {"method": "r²SCAN+rVV10", "program": "dft", "energy_above_hull_meV_per_atom": 48, "band_gap_eV": 2.55, "band_gap_with_spin_orbit_eV": 2.5, "magnetic_order": "none"}, "run_times": {"this_property": ["HSE06 single point with band energies (8 atoms, 50 k-points, bands at 3 k-points): 11 s on 16 vCPUs (AMD EPYC).", "HSE06 single point (8 atoms, 16 k-points): 13 s on 16 vCPUs (Intel Xeon).", "HSE06+SOC single point (8 atoms, 16 k-points): 19 s on 16 vCPUs (AMD EPYC).", "Together these used 11 vCPU-minutes."]}}